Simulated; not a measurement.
{"formula": "K2CN2", "space_group": "C2/m", "property": "large polarons", "method": {"name": "r²SCAN, by Fröhlich's model and Feynman's solution of it, from the band masses, the Born charges and the vibrations at Γ", "program": "dft", "known_error": "In our tests on six simple semiconductors and halides, the electrons' coupling lay within 20% of the value that follows from measurements in five (listed by Devreese, arXiv:cond-mat/0004497) and was half of it in CuCl (whose measured phonon we took from memory), and holes, edges of d or f bands and compounds of Pb, Bi or Po weren't tested."}, "notes": ["Masses are in electron masses, at the polar phonons' energy from each band edge, and α is the Fröhlich coupling. The model leaves out short-range forces, which can trap a carrier whatever its α.", "The remaining notes are on the crystal's structure and ground state.", "The gap in r²SCAN is typically 20 to 30% too narrow, by our tests."], "caution": "Some of these results are doubtful; see the notes after them.", "values": {"electron_frohlich_coupling": 3.7, "electron_polaron_binding_meV": 148, "electron_polaron_mass_m_e": 1.6, "hole_frohlich_coupling": 9.75, "hole_polaron_binding_meV": null, "hole_polaron_mass_m_e": null, "mean_longitudinal_polar_phonon_meV": 38}, "structure": {"cell": {"a": 5.784, "b": 5.686, "c": 5.74, "beta": 108.41}, "sites": [["K", "4i", 0.3239, 0, 0.7127], ["C", "2a", 0, 0, 0], ["N", "4i", 0.1606, 0, 0.2021]], "relaxed_in": "r²SCAN", "starting_structure": "a calculated one from the Materials Project"}, "ground_state": {"method": "r²SCAN", "program": "dft", "energy_above_hull_meV_per_atom": 0, "magnetic_order": "none"}, "notes_on_the_results": {"notes": ["ε∞ is 2.62 and ε₀ is 6.39, and 1/ε∞ − 1/ε₀, as a mean over directions, is 0.226. The longitudinal polar modes that screen most lie at about 34 meV.", "Electrons, at Γ: the conductivity mass is 0.70, and α uses ⟨√m⟩² = 0.70. Summed over the polar modes, α is 3.70, and with a mean phonon of 38 meV the length √(ħ/2mω) is 11.9 Å. The polaron is bound by 148 meV, and its mass is 1.6.", "Holes, at Γ: the conductivity mass is 3.4, and α uses ⟨√m⟩² = 5.1. Summed over the polar modes, α is 9.75, and with a mean phonon of 38 meV the length √(ħ/2mω) is 4.4 Å. The polaron is bound by 499 meV, and its mass is 1900. With the band's anisotropy, the coupling is taken to add to the polaron's mass as α = 13.95 would in a round band. By direction and band, the masses run from about 1.4 to 26 or more, so one mass stands for them only roughly. The polaron's binding and mass count as no value, since so strongly coupled a carrier may well trap itself and hop, which a large polaron's model doesn't describe.", "The remaining notes are on the crystal's structure and ground state.", "Learned potentials relaxed some other structures of this formula and put them higher, and DFT didn't calculate them, so one may still be lower."]}, "run_times": {"this_property": ["r²SCAN DFPT Γ-point phonons, permittivity and Born charges with their ground state (5 atoms, 96 k-points, further k-points of its own for the field's response): 9 s on 16 vCPUs (AMD EPYC).", "r²SCAN single point with band energies (5 atoms, 96 k-points, bands at 105 k-points): 9 s on 4 vCPUs (Intel Xeon).", "Together these used 3.0 vCPU-minutes."]}}